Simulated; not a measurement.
{"formula": "Pt5Ag2ZnB2", "space_group": "P4/mbm", "property": "plasma frequency and Fermi velocity", "method": {"name": "r²SCAN", "program": "The DFT code and BoltzTraP2 26.3.1", "known_error": "In our tests on 28 metals, its plasma frequencies missed the measured ones by 13% in the median and were mostly too high, most of all in the magnets Fe and FeSn, at 1.7 and 2.6 times the measured."}, "notes": ["BoltzTraP2 interpolated the bands from 525 irreducible k-points. The sums over the Fermi surface are at 300 K, without spin–orbit coupling. The plasma frequency is Drude's, unscreened. All electrons are taken to have one mean free path λ, which isn't calculated. Correlations that make electrons heavier are left out."], "structure": {"cell": {"a": 9.928, "c": 2.803}, "sites": [["Pt", "2c", 0, 0.5, 0.5], ["Pt", "8j", 0.0527, 0.2214, 0.5], ["Ag", "4g", 0.188, 0.688, 0], ["Zn", "2a", 0, 0, 0], ["B", "4g", 0.3702, 0.8702, 0]], "relaxed_in": "r²SCAN", "starting_structure": "a calculated one from the Alexandria database"}, "values": {"plasma_frequency_eV": 4.39, "rms_fermi_velocity_1e5_m_per_s": 6.11, "resistivity_times_mean_free_path_1e-16_ohm_m2": 16.8, "lowest_plasma_frequency_eV": 3.81, "highest_plasma_frequency_eV": 5.36, "resistivity_times_mean_free_path_along_best_axis_1e-16_ohm_m2": 11.1, "resistivity_times_mean_free_path_along_worst_axis_1e-16_ohm_m2": 22.7}, "ground_state": {"method": "r²SCAN", "program": "dft", "energy_above_hull_meV_per_atom": 52, "magnetic_order": "none"}, "notes_on_the_results": {"notes": ["The plasma frequency is 3.81 eV in the ab plane and 5.36 along c, with a root mean square of 4.39. On their own k-mesh, these sums have 0.27 states per eV and atom at the Fermi level.", "The resistivity times λ is 22.7 × 10⁻¹⁶ Ω m² in the ab plane and 11.1 along c, with a harmonic mean of 16.8."]}, "run_times": {"this_property": ["r²SCAN single point with band energies, 7 runs (20 atoms, 162 k-points): from 17 s (bands at 45 k-points) to 83 s (bands at 320 k-points) on 16 vCPUs (Intel Xeon), summing to 6.1 min.", "BoltzTraP2, band interpolation and Boltzmann transport, 4 runs (20 atoms): from 4 s (10 bands, 45 irreducible k-points) to 8 s (11 bands, 525 irreducible k-points) on 4 vCPUs (AMD EPYC), summing to 21 s.", "Together these used 1.7 vCPU-hours."]}}